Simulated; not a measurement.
{"formula": "LiCaInN2", "space_group": "P2_1/c", "property": "relaxed structure and formation energy", "method": {"name": "r²SCAN", "program": "dft", "known_error": "On compounds other than oxides and halides in our tests, it missed measured formation enthalpies by 0.06 eV per atom and volumes by 1.6% on average. Its competing phases and elements may have used any of our builds. Put on one zero, their energies agreed within 0.13 meV per atom in nine of ten, but about one magnetic run in fifty ended in another state."}, "notes": ["A learned potential took the relaxation's first steps, and DFT finished it. No distortion of lower symmetry was looked for, except any that an order of spins or orbitals brings, so the crystal may be unstable against one.", "The hull is built from a list of measured and predicted phases of these elements, in the same method. Most of those were relaxed by a learned potential and then loosely by DFT, which in a few left the potential's cell as it was.", "A label such as N1 counts that element's sites, in the structure's order.", "The formation energy is relative to bcc Li, fcc Ca, tetragonal In and N₂ molecules.", "Our list of phases has no other structure of this formula, so none was compared.", "The gap in r²SCAN is typically 20 to 30% too narrow, by our tests."], "structure": {"cell": {"a": 6.116, "b": 7.158, "c": 6.159, "beta": 90.2}, "sites": [["Li", "4e", 0.1632, 0.1027, 0.414], ["Ca", "4e", 0.4756, 0.1298, 0.748], ["In", "4e", 0.1249, 0.6459, 0.4087], ["N", "4e", 0.2366, 0.1201, 0.0783], ["N", "4e", 0.2678, 0.6242, 0.0844]], "relaxed_in": "r²SCAN", "before_relaxation": {"source": "a calculated one from the Open Quantum Materials Database", "space_group": "P2_1/c", "cell": {"a": 6.118, "b": 7.157, "c": 6.173, "beta": 90.3}, "sites": [["Li", "4e", 0.1643, 0.105, 0.4152], ["Ca", "4e", 0.4775, 0.1288, 0.7489], ["In", "4e", 0.1243, 0.646, 0.4071], ["N", "4e", 0.2396, 0.1211, 0.0787], ["N", "4e", 0.2698, 0.6234, 0.0831]]}}, "values": {"formation_energy_eV_per_atom": -0.608, "energy_above_hull_meV_per_atom": 1, "cohesive_energy_eV_per_atom": 3.74, "band_gap_eV": 1.44, "gap_is_direct": true, "least_direct_gap_eV": 1.44, "density_g_per_cm3": 4.68, "volume_Å3_per_atom": 13.48, "magnetic_order": "none", "dimensions_of_bonding": 3, "is_polar": false, "nearest_neighbours_Å": {"Li–N": 2.04, "In–N": 2.15, "Ca–N": 2.43}, "neighbours": {"Li": "4 N (3 at 2.04 to 2.27 and 1 at 2.64 Å), 2 In at 2.67 and 2.75 Å and 1 Li at 2.70 Å [LiN₄ tetrahedron, uneven bonds, angles 98 to 119°]", "Ca": "6 N at 2.43 to 2.73 Å [CaN₆ octahedron, uneven bonds, angles 84 to 93°]", "In": "4 N at 2.15 to 2.28 Å, 2 Li at 2.67 and 2.75 Å and 1 In at 2.82 Å [InN₄ tetrahedron, angles 102 to 117°]", "N1": "2 Li at 2.12 and 2.27 Å, 2 In at 2.22 and 2.28 Å and 3 Ca (1 at 2.51, 1 at 2.53 and 1 at 2.73 Å)", "N2": "2 Li at 2.04 and 2.64 Å, 2 In at 2.15 and 2.19 Å and 3 Ca (1 at 2.43, 1 at 2.57 and 1 at 2.58 Å)"}, "shortest_distances_of_other_pairs_Å": {"Li–Ca": 2.81, "Ca–In": 3.08, "Ca–Ca": 3.53}, "lowest_mixture_of_other_formulas": [{"formula": "CaInN", "space_group": "Cmcm", "share_of_atoms": 0.4, "formation_energy_eV_per_atom": -0.752, "structure_is_from": "our own calculations"}, {"formula": "Li3InN2", "space_group": "Ia-3", "share_of_atoms": 0.4, "formation_energy_eV_per_atom": -0.447, "structure_is_from": "the Materials Project"}, {"formula": "CaN2", "space_group": "I4/mmm", "share_of_atoms": 0.2, "formation_energy_eV_per_atom": -0.648, "structure_is_from": "the Materials Project"}], "energy_above_that_mixture_meV_per_atom": 1}, "notes_on_the_results": {"notes": ["Through its 4 N, Li shares edges with 1 Li, 3 Ca and 2 In, and corners with 2 Li (Li–N–Li 116°), 6 Ca and 4 In. Through its 6 N, Ca shares edges with 3 Li, 6 Ca and 3 In, and corners with 6 Li and 6 In. Through its 4 N, In shares edges with 2 Li, 3 Ca and 1 In, and corners with 4 Li, 6 Ca and 2 In (In–N–In 104°).", "The relaxed crystal is itself among the listed phases, one from OQMD.", "No moments survive from a start with parallel spins.", "The band gap is direct, at Γ."]}, "run_times": {"relaxation_and_ground_state": ["The learned potential PET-MAD, first guess at the structure, which DFT may not use (20 atoms): 12 s on 4 vCPUs (AMD EPYC).", "r²SCAN single point (20 atoms, 36 k-points, spin-polarised): 22 s on 4 vCPUs (Intel Xeon).", "r²SCAN single point (20 atoms, 144 k-points): 12 s on 16 vCPUs (Intel Xeon).", "r²SCAN relaxation (20 atoms, 36 k-points, 5 steps): 8 s on 16 vCPUs (Intel Xeon).", "r²SCAN single point with band energies (20 atoms, 36 k-points, bands at 98 k-points): 12 s on 16 vCPUs (Intel Xeon).", "r²SCAN single point with band energies (20 atoms, 36 k-points, bands at 5 k-points): 18 s on 4 vCPUs (Intel Xeon).", "Together these used 12 vCPU-minutes."]}}